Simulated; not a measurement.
{"formula": "PbUHfO6", "space_group": "P-31c", "property": "Bader charges", "method": {"name": "r²SCAN, with Bader's analysis of the density", "program": "our DFT code", "known_error": "In our tests on over 100 crystals, our DFT code's and VASP's mean charges of an element differed by 0.01 e in the median, and by about 0.3 e at most, in perchlorates, where our DFT code's match a calculation with all the electrons."}, "notes": ["A Bader charge is not an oxidation state: in a salt it's usually smaller, and in an alloy it also counts how the atoms share the space.", "Our own script averages the atoms' charges, and gives any maximum of the density on a bond between two like atoms of a non-metal or metalloid to those atoms.", "The values leave out spin–orbit coupling.", "The remaining notes are on the crystal's structure and ground state.", "Where empty 5f levels set the gap, that in r²SCAN can be far narrower than a hybrid functional's, and we haven't tested it against measurement.", "With spin–orbit coupling a gap in r²SCAN is usually too narrow, so it needn't be nearer the real one than the gap without."], "values": {"mean_charges_e": {"Pb": 1.53, "U": 2.96, "Hf": 2.67, "O": -1.2}, "mean_basin_volumes_Å3": {"Pb": 22.6, "U": 14.6, "Hf": 10.3, "O": 15.9}}, "structure": {"cell": {"a": 5.661, "c": 10.284}, "sites": [["Pb", "2b", 0, 0, 0], ["U", "2c", "1/3", "2/3", 0.25], ["Hf", "2d", "2/3", "1/3", 0.25], ["O", "12i", -0.0001, 0.3734, 0.6447]], "relaxed_in": "r²SCAN", "starting_structure": "a calculated one from the Alexandria database"}, "ground_state": {"method": "r²SCAN", "program": "our DFT code", "energy_above_hull_meV_per_atom": 82, "magnetic_order": "none"}, "run_times": {"this_property": ["Our DFT code, r²SCAN single point with Bader charges (18 atoms, 196 k-points): 54 s on 4 vCPUs (Intel Xeon)."]}}